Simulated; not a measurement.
{"formula": "RbTlOsCl6", "space_group": "C2", "property": "relaxed structure and formation energy", "method": {"name": "r²SCAN+rVV10", "program": "dft"}, "notes": ["A learned potential took the relaxation's first steps, and DFT finished it. No distortion of lower symmetry was looked for, except any that an order of spins or orbitals brings, so the crystal may be unstable against one.", "The values with spin–orbit coupling rest on a further run, with no atom moved and the spins started along c. All the others leave it out.", "The hull is built from a list of measured and predicted phases of these elements, in the same method. Most of those were relaxed by a learned potential and then loosely by DFT, which in a few left the potential's cell as it was.", "In our tests the cohesive energies of 22 transition metals missed by 0.4 eV per atom on average, and a compound carries its elements' errors in proportion.", "Without spin–orbit coupling, which lowers free atoms of Tl, Pb, Bi and Po, the cohesive energy is too high.", "A label such as Rb1 counts that element's sites, in the structure's order.", "The formation energy is relative to bcc Rb, hcp Tl, hcp Os and Cl₂ molecules.", "Our list of phases has no other structure of this formula, so none was compared.", "Its gap is called direct or indirect in the zone of the magnetic cell, which is twice as large as the crystal's primitive cell and folds its bands.", "Without a U, the gap in r²SCAN+rVV10 of a compound with moments on an open d shell can be several times too narrow.", "The magnetic orders were compared without spin–orbit coupling, which is strong on Os, and can change which is lowest.", "r²SCAN+rVV10 can choose the wrong magnetic order, or give one to a crystal that really has none."], "caution": "Some of these results are doubtful; see the notes after them.", "structure": {"cell": {"a": 14.577, "b": 11.789, "c": 7.179, "beta": 118.46}, "sites": [["Rb", "2a", 0, 0, 0], ["Rb", "2b", 0, 0.3503, 0.5], ["Tl", "4c", 0.1797, 0.6374, 0.1038], ["Os", "4c", 0.2373, 0.2718, 0.3024], ["Cl", "4c", 0.1134, 0.4109, 0.2287], ["Cl", "4c", 0.136, 0.2027, 0.9518], ["Cl", "4c", 0.1427, 0.6286, 0.6224], ["Cl", "4c", 0.1466, 0.1541, 0.4296], ["Cl", "4c", 0.1671, 0.843, 0.3545], ["Cl", "4c", 0.1759, 0.8917, 0.8243]], "relaxed_in": "r²SCAN+rVV10", "before_relaxation": {"source": "a calculated one from the Alexandria database", "space_group": "P312", "cell": {"a": 7.469, "c": 6.502}, "sites": [["Rb", "1a", 0, 0, 0], ["Tl", "1d", "1/3", "2/3", 0.5], ["Os", "1f", "2/3", "1/3", 0.5], ["Cl", "6l", 0.4094, 0.0766, 0.7097]]}}, "values": {"formation_energy_eV_per_atom": -1.165, "energy_above_hull_meV_per_atom": 95, "cohesive_energy_eV_per_atom": 3.35, "band_gap_eV": 0.46, "gap_is_direct": false, "least_direct_gap_eV": 0.47, "density_g_per_cm3": 4.24, "volume_Å3_per_atom": 30.13, "magnetic_order": "antiferromagnetic", "kind_of_order_is_decided_in_this_method": true, "net_moment_μB_per_formula_unit": 0.0, "formation_energy_with_spin_orbit_eV_per_atom": -1.156, "band_gap_with_spin_orbit_eV": 0.44, "dimensions_of_bonding": 3, "is_polar": true, "nearest_neighbours_Å": {"Os–Cl": 2.3, "Tl–Cl": 3.0, "Rb–Cl": 3.15}, "neighbours": {"Rb1": "8 Cl at 3.15 to 3.59 Å", "Rb2": "8 Cl at 3.18 to 3.76 Å [2 more Cl at 4.45 Å]", "Tl": "7 Cl at 3.00 to 3.59 Å [1 more Cl at 4.01 Å]", "Os": "6 Cl at 2.30 to 2.38 Å [OsCl₆ octahedron]", "Cl1 and Cl5": "1 Os at 2.31 to 2.33 Å, 1 Tl at 3.08 to 3.11 Å and 1 Rb at 3.15 to 3.18 Å", "Cl2 and Cl4": "1 Os at 2.37 to 2.38 Å, 1 Tl at 3.00 to 3.10 Å and 2 Rb at 3.23 to 3.37 Å", "Cl3": "1 Os at 2.30 Å, 1 Tl at 3.24 Å (Os–Cl–Tl 90°) and 1 Rb at 3.76 Å", "Cl6": "1 Os at 2.35 Å, 2 Tl at 3.47 and 3.59 Å and 1 Rb at 3.59 Å"}, "shortest_distances_of_other_pairs_Å": {"Tl–Os": 3.98}, "lowest_mixture_of_other_formulas": [{"formula": "Rb2OsCl6", "space_group": "I4/mmm", "share_of_atoms": 0.5, "formation_energy_eV_per_atom": -1.515, "structure_is_by_analogy": true}, {"formula": "Tl2OsCl6", "space_group": "I4/mmm", "share_of_atoms": 0.5, "formation_energy_eV_per_atom": -1.005, "structure_is_by_analogy": true}], "energy_above_that_mixture_meV_per_atom": 95}, "notes_on_the_results": {"notes": ["The crystal's relaxation began in space group P312 with 9 atoms in the primitive cell, and didn't keep that symmetry.", "Through its 7 Cl, Tl shares a face with 1 Os, edges with 2 Os, and corners with 2 Tl. Through its 6 Cl, Os shares a face with 1 Tl, and edges with 2 Tl. That count leaves out Rb.", "Spin–orbit coupling changes the gap by at most a third, and on average narrows the direct gaps by under a third of the least one, so the bands are taken not to be inverted by it. Its band edges weren't searched for again with spin–orbit coupling, so its gap with that may be too wide."], "on_the_method": {"known_error": "On compounds with a large volume per atom in our tests, it missed measured formation enthalpies by 0.06 eV per atom and volumes by 1.7% on average. Its competing phases and elements may have used any of our builds. Put on one zero, their energies agreed within 0.13 meV per atom in nine of ten, but about one magnetic run in fifty ended in another state."}}, "run_times": {"relaxation_and_ground_state": ["The learned potential PET-MAD, first guess at the structure, which DFT may not use (9 atoms): 15 s on 4 vCPUs (Intel Xeon).", "r²SCAN+rVV10 single point, 6 runs (9 atoms): from 13 s (150 k-points, light settings) to 52 s (4×4×4 k-mesh, spin-polarised) on 4 vCPUs (Intel Xeon), summing to 2.9 min.", "r²SCAN+rVV10 single point, 15 runs (spin-polarised, light settings): from 11 s (9 atoms, 80 k-points) to 1.9 min (36 atoms, 48 k-points) on 16 vCPUs (Intel Xeon), summing to 8.8 min.", "r²SCAN+rVV10 relaxation, 11 runs (spin-polarised): from 22 s (9 atoms, 392 k-points, 2 steps) to 8.8 min (36 atoms, 18 k-points, 20 steps) on 16 vCPUs, summing to 23 min.", "r²SCAN+rVV10 single point (18 atoms, 75 k-points, spin-polarised, light settings): 25 s on 16 vCPUs (Intel Xeon).", "r²SCAN+rVV10 relaxation, 2 runs (18 atoms, spin-polarised): 1.9 min (196 k-points, 2 steps) and 3.6 min (75 k-points, 8 steps) on 16 vCPUs (Intel Xeon).", "r²SCAN+rVV10 single point with band energies, 4 runs (36 atoms, spin-polarised): from 69 s (15 k-points, bands at 13 k-points) to 5.3 min (48 k-points, bands at 43 k-points) on 16 vCPUs (Intel Xeon), summing to 14 min.", "r²SCAN+rVV10+SOC single point with band energies (36 atoms, 15 k-points, bands at 13 k-points): 4.2 min on 16 vCPUs (Intel Xeon).", "Together these used 15 vCPU-hours."]}}